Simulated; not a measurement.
{"material": "amorphous P₀.₆Hf₀.₄O₁.₉₇N₀.₂₂ on 4H-SiC", "family": "amorphous insulators on GaN and silicon carbide", "design": {"channel": "4H-SiC", "host": "P", "guest": "Hf", "share": 0.4, "nitrogen": 0.1}, "what": "one cell of amorphous P₀.₆Hf₀.₄O₁.₉₇N₀.₂₂", "formula": "Hf14N7O70P21", "method": "Quenched from the melt with the learned potential PET-MAD, which also gave the vibrations, and relaxed with its cell in r²SCAN (our DFT code). The gap with vibrations is from one snapshot, so its difference from the gap at rest is noisy. A gap is at Γ. It passes over one filled level for every 20 anions, and up to as many empty ones that are spread over fewer than ten atoms. The optical permittivity is from r²SCAN in VASP.", "check_against_measurements": {"summary": "Barriers for holes were compared with 18 photoemission values from three groups, mostly of simple oxides on GaN. A change of insulator within one group's values was 0.63 eV off, against 1.03 eV for predicting no change, but among the metal oxides alone it was hardly better than predicting no change. Barriers for electrons failed the same check (1.6 eV off, no better than no change), and oxynitrides, the interface's own dipole and the other properties are unchecked.", "properties": {"barrier for holes": {"bar": "missed, with an error in a change of 0.63 eV, where 0.5 was allowed and predicting no change gives 1.03", "least_change_taken_as_resolved": "0.65 eV"}}, "failed": {"barrier for electrons": "an error in a change of 1.63 eV, against a bar of 0.50 and 1.60 for predicting no change"}}, "known_limit": "Against 12 measured cases on GaN and SiC, ten of this method's conduction edges were within about 0.8 eV, as often high as low. MgO's was about 3 eV too low, and that of an oxide of Al and Ti 1.5 eV too high. So a change in the barrier for electrons between insulators was no better than predicting none.", "caveats": ["By our own rule, a cell is partly crystallised if its cations' strongest Bragg peak is over half a perfect crystal's. Glassy ones have 0.15 to 0.4 of it, and some lie between.", "The hybrid's gaps of these glasses can miss those of real films by about 2 eV either way. Silica's is 9.9 eV against a measured 8.9 (Afanas'ev and Stesmans, 2000), and MgO's barriers on GaN are 2.3 eV for holes and 0.1 for electrons, against a measured 1.2 and 2.8 (Supardan and colleagues, 2019)."], "quench_ps": 14.1, "partly_crystallised": false, "density_g_cm3": 3.606, "optical_permittivity_zz": 2.396, "gap_ev": {"r2scan": 5.127, "hse06": 6.158, "dielectric_dependent_pbe0": 8.606, "dielectric_dependent_pbe0_with_vibrations": 8.378}, "cations": {"Hf": {"anions_around": 5.929, "median_bond_angstrom": 2.083}, "P": {"anions_around": 3.952, "median_bond_angstrom": 1.534}}, "largest_force_left_ev_angstrom": 0.044, "structure_from_learned_potential": {"lattice_angstrom": [[12.628, 0.0, 0.0], [0.0, 12.628, 0.0], [0.0, 0.0, 12.628]], "sites_fractional": [["O", 0.3916, 0.3402, 0.2694], ["Hf", 0.5612, 0.7031, 0.0465], ["Hf", 0.7133, 0.1496, 0.9193], ["Hf", 0.114, 0.3053, 0.4592], ["P", 0.7741, 0.6513, 0.1063], ["O", 0.0101, 0.85, 0.2402], ["O", 0.0022, 0.4272, 0.2069], ["O", 0.7152, 0.756, 0.1009], ["P", 0.919, 0.3812, 0.2849], ["N", 0.4647, 0.0407, 0.9821], ["O", 0.4636, 0.9138, 0.4212], ["O", 0.1562, 0.5294, 0.9761], ["P", 0.4399, 0.5459, 0.8677], ["O", 0.9173, 0.0044, 0.718], ["O", 0.3558, 0.79, 0.2946], ["O", 0.5174, 0.4537, 0.8811], ["O", 0.4031, 0.1123, 0.3662], ["O", 0.2586, 0.6852, 0.1055], ["O", 0.6375, 0.8964, 0.5239], ["Hf", 0.1494, 0.509, 0.8254], ["P", 0.5429, 0.9662, 0.4956], ["P", 0.9792, 0.9532, 0.8116], ["Hf", 0.3251, 0.441, 0.3776], ["Hf", 0.3842, 0.9632, 0.2877], ["O", 0.3359, 0.1046, 0.13], ["O", 0.4584, 0.5952, 0.7527], ["O", 0.4433, 0.2462, 0.9399], ["O", 0.197, 0.5722, 0.6809], ["O", 0.2001, 0.4421, 0.1562], ["Hf", 0.2953, 0.5469, 0.0389], ["O", 0.8065, 0.6136, 0.2172], ["P", 0.8192, 0.0874, 0.6937], ["O", 0.9682, 0.8334, 0.8061], ["O", 0.2309, 0.2361, 0.9901], ["O", 0.947, 0.9837, 0.1054], ["O", 0.2996, 0.5123, 0.5243], ["P", 0.1574, 0.111, 0.2986], ["N", 0.8033, 0.3859, 0.2641], ["O", 0.1492, 0.4512, 0.3419], ["O", 0.3744, 0.4077, 0.0606], ["P", 0.0407, 0.9489, 0.1799], ["O", 0.5236, 0.761, 0.6701], ["P", 0.4544, 0.1391, 0.8846], ["P", 0.5379, 0.5704, 0.444], ["O", 0.142, 0.9159, 0.1237], ["O", 0.8108, 0.1586, 0.7949], ["O", 0.8618, 0.6385, 0.0266], ["N", 0.5731, 0.4042, 0.1836], ["P", 0.3564, 0.0121, 0.0548], ["P", 0.2088, 0.4869, 0.598], ["O", 0.6442, 0.5616, 0.3841], ["O", 0.5297, 0.0343, 0.2525], ["O", 0.477, 0.4704, 0.4133], ["O", 0.6744, 0.5707, 0.0889], ["O", 0.3371, 0.5869, 0.289], ["P", 0.5569, 0.9511, 0.9519], ["O", 0.2674, 0.9971, 0.9759], ["O", 0.6385, 0.6969, 0.902], ["O", 0.2633, 0.3167, 0.4481], ["O", 0.1908, 0.2062, 0.2319], ["O", 0.7207, 0.0151, 0.7026], ["O", 0.8409, 0.1408, 0.5942], ["N", 0.4409, 0.6201, 0.9693], ["O", 0.0476, 0.7445, 0.0133], ["O", 0.1138, 0.1527, 0.4029], ["O", 0.1078, 0.4555, 0.5413], ["O", 0.083, 0.2619, 0.6082], ["Hf", 0.6889, 0.4988, 0.2443], ["P", 0.1177, 0.4873, 0.2307], ["P", 0.4106, 0.6841, 0.2869], ["N", 0.0495, 0.1231, 0.9862], ["O", 0.8413, 0.1282, 0.0214], ["O", 0.5401, 0.8573, 0.0249], ["O", 0.3755, 0.9189, 0.1284], ["O", 0.0553, 0.0552, 0.2451], ["O", 0.9133, 0.9824, 0.9146], ["Hf", 0.6075, 0.9061, 0.69], ["P", 0.5095, 0.3073, 0.2343], ["P", 0.9454, 0.0683, 0.0063], ["O", 0.476, 0.2435, 0.1323], ["O", 0.4961, 0.9934, 0.6045], ["O", 0.5652, 0.1353, 0.8355], ["O", 0.0888, 0.6022, 0.2204], ["O", 0.1835, 0.2074, 0.7654], ["N", 0.5674, 0.2352, 0.3184], ["O", 0.3568, 0.1139, 0.8236], ["O", 0.2363, 0.3793, 0.67], ["O", 0.9696, 0.3246, 0.3743], ["O", 0.0318, 0.6042, 0.8187], ["O", 0.0905, 0.9937, 0.8147], ["P", 0.5218, 0.1209, 0.3402], ["Hf", 0.9507, 0.701, 0.8985], ["Hf", 0.5314, 0.3583, 0.0163], ["P", 0.1403, 0.3, 0.7073], ["O", 0.8162, 0.6486, 0.8222], ["O", 0.6528, 0.6168, 0.7231], ["O", 0.4808, 0.6718, 0.3929], ["O", 0.6644, 0.0031, 0.9699], ["N", 0.5419, 0.5824, 0.5652], ["O", 0.7181, 0.8025, 0.7515], ["Hf", 0.3032, 0.2671, 0.1178], ["Hf", 0.1845, 0.1151, 0.9], ["O", 0.5846, 0.0729, 0.4403], ["O", 0.49, 0.6779, 0.194], ["Hf", 0.124, 0.7483, 0.1406], ["O", 0.2329, 0.0181, 0.3109], ["P", 0.7088, 0.6955, 0.8048], ["P", 0.5417, 0.6434, 0.6701], ["O", 0.6625, 0.2808, 0.9793], ["O", 0.3218, 0.5089, 0.8622], ["O", 0.076, 0.3736, 0.7796], ["O", 0.541, 0.9169, 0.8374]]}, "structure_after_r2scan": {"lattice_angstrom": [[12.675, -0.082, 0.25], [-0.082, 12.351, 0.124], [0.25, 0.124, 12.855]], "sites_fractional": [["O", 0.3874, 0.3432, 0.2706], ["Hf", 0.5594, 0.6988, 0.0396], ["Hf", 0.7175, 0.156, 0.921], ["Hf", 0.104, 0.302, 0.4673], ["P", 0.7684, 0.6532, 0.0972], ["O", 0.0006, 0.8435, 0.2371], ["O", 0.009, 0.4116, 0.2127], ["O", 0.7123, 0.76, 0.0864], ["P", 0.9172, 0.3775, 0.2919], ["N", 0.4676, 0.0415, 0.9812], ["O", 0.4533, 0.9164, 0.4312], ["O", 0.1575, 0.5233, 0.9729], ["P", 0.4422, 0.5438, 0.8642], ["O", 0.9266, 0.0102, 0.7255], ["O", 0.3613, 0.7896, 0.2987], ["O", 0.5223, 0.4543, 0.8802], ["O", 0.3945, 0.115, 0.3663], ["O", 0.2534, 0.6852, 0.1034], ["O", 0.6327, 0.9018, 0.5194], ["Hf", 0.153, 0.4992, 0.826], ["P", 0.5342, 0.9683, 0.4999], ["P", 0.9856, 0.9545, 0.8157], ["Hf", 0.3216, 0.4383, 0.3833], ["Hf", 0.3811, 0.962, 0.2921], ["O", 0.3376, 0.1071, 0.1273], ["O", 0.4638, 0.5913, 0.7486], ["O", 0.4458, 0.2514, 0.9518], ["O", 0.1916, 0.5745, 0.6817], ["O", 0.2015, 0.4409, 0.1554], ["Hf", 0.2927, 0.5483, 0.0342], ["O", 0.798, 0.6207, 0.2081], ["P", 0.8313, 0.0935, 0.6954], ["O", 0.9739, 0.8326, 0.8056], ["O", 0.2329, 0.2403, 0.9902], ["O", 0.9418, 0.9846, 0.1082], ["O", 0.2938, 0.516, 0.524], ["P", 0.1513, 0.109, 0.2961], ["N", 0.8051, 0.3831, 0.2618], ["O", 0.1506, 0.4456, 0.3414], ["O", 0.378, 0.4139, 0.0617], ["P", 0.0338, 0.9465, 0.1791], ["O", 0.5317, 0.7628, 0.6697], ["P", 0.4598, 0.1476, 0.8902], ["P", 0.5386, 0.5665, 0.4437], ["O", 0.1349, 0.9155, 0.1197], ["O", 0.8139, 0.1622, 0.7952], ["O", 0.8583, 0.6359, 0.0198], ["N", 0.5708, 0.4123, 0.1846], ["P", 0.3588, 0.0113, 0.057], ["P", 0.2025, 0.4895, 0.5993], ["O", 0.645, 0.5515, 0.3832], ["O", 0.527, 0.0351, 0.2592], ["O", 0.472, 0.4665, 0.4213], ["O", 0.672, 0.5682, 0.0839], ["O", 0.3375, 0.5853, 0.2937], ["P", 0.5582, 0.9527, 0.9446], ["O", 0.2711, 0.996, 0.9816], ["O", 0.6396, 0.6909, 0.895], ["O", 0.2531, 0.3122, 0.4546], ["O", 0.1879, 0.2052, 0.2275], ["O", 0.7321, 0.0197, 0.6937], ["O", 0.8635, 0.1524, 0.6002], ["N", 0.4394, 0.6219, 0.962], ["O", 0.0467, 0.7379, 0.0074], ["O", 0.1047, 0.1524, 0.3978], ["O", 0.1032, 0.456, 0.5456], ["O", 0.0819, 0.2541, 0.6163], ["Hf", 0.6918, 0.4956, 0.2438], ["P", 0.1183, 0.4807, 0.2325], ["P", 0.4143, 0.6818, 0.287], ["N", 0.0513, 0.1247, 0.9878], ["O", 0.8418, 0.1288, 0.0179], ["O", 0.535, 0.8535, 0.0134], ["O", 0.3773, 0.9186, 0.1333], ["O", 0.0504, 0.0519, 0.2449], ["O", 0.9178, 0.9789, 0.919], ["Hf", 0.6152, 0.9105, 0.6847], ["P", 0.5048, 0.3118, 0.2354], ["P", 0.9457, 0.068, 0.0073], ["O", 0.4781, 0.2479, 0.1356], ["O", 0.4936, 0.994, 0.6105], ["O", 0.5716, 0.1485, 0.8407], ["O", 0.0847, 0.5966, 0.2217], ["O", 0.1883, 0.2005, 0.7653], ["N", 0.5611, 0.2408, 0.3194], ["O", 0.3652, 0.1248, 0.8291], ["O", 0.2304, 0.3801, 0.6716], ["O", 0.9604, 0.3341, 0.3898], ["O", 0.0326, 0.5912, 0.8233], ["O", 0.0972, 0.9945, 0.8193], ["P", 0.5142, 0.1242, 0.3433], ["Hf", 0.9523, 0.6952, 0.8947], ["Hf", 0.5374, 0.3658, 0.0205], ["P", 0.1387, 0.2927, 0.711], ["O", 0.8193, 0.6479, 0.8157], ["O", 0.6589, 0.6155, 0.7163], ["O", 0.4869, 0.6687, 0.3866], ["O", 0.6663, 0.003, 0.9639], ["N", 0.5463, 0.5865, 0.5612], ["O", 0.722, 0.8051, 0.7472], ["Hf", 0.3035, 0.2697, 0.1142], ["Hf", 0.1895, 0.1153, 0.9051], ["O", 0.5728, 0.0797, 0.4431], ["O", 0.4884, 0.6774, 0.1892], ["Hf", 0.116, 0.7441, 0.1337], ["O", 0.227, 0.015, 0.3081], ["P", 0.7124, 0.6937, 0.7986], ["P", 0.5489, 0.6428, 0.6667], ["O", 0.6675, 0.2879, 0.983], ["O", 0.3253, 0.5045, 0.8591], ["O", 0.0732, 0.3616, 0.7871], ["O", 0.5467, 0.9255, 0.8307]]}, "run_times": ["r²SCAN and HSE06 on the channel's crystal in our DFT code (8 atoms): 8 s on 16 vCPUs (Intel Xeon).", "melt, quench and vibrations of the glass with PET-MAD, 6 runs (112 atoms): 1,265 to 1,587 s each on 4 vCPUs (AMD EPYC, Intel Xeon).", "r²SCAN relaxation of the glass in our DFT code, 5 runs (112 atoms): 428 to 1,208 s each on 16 vCPUs (Intel Xeon).", "levels of the glass in our DFT code, once with HSE06 and twice with dielectric-dependent PBE0, 5 runs (112 atoms): 635 to 1,369 s each on 16 vCPUs (Intel Xeon).", "r²SCAN relaxation of the glass in our DFT code, with no result: 1,023 s on 16 vCPUs (Intel Xeon).", "melt and quench of the insulator on the channel with PET-MAD, 10 runs (275 atoms): 867 to 1,496 s each on 16 vCPUs (AMD EPYC, Intel Xeon).", "r²SCAN relaxation of the stack in our DFT code, 10 runs (371 atoms): 258 to 709 s each on 16 vCPUs (Intel Xeon)."]}